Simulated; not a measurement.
{"formula": "Ti4Zn3Sn", "space_group": "Pmma", "property": "orbital make-up of the electronic states", "method": {"name": "r²SCAN, with Löwdin's projections of the states", "program": "our DFT code", "known_error": "In our tests on 61 crystals, our DFT code and VASP agreed within 0.05 eV on a centre and 1 point on a share nine times in ten, but another choice of orbitals often changes a share by 10 to 60% of itself, and typically moves a centre by 0.1 eV, or by 0.3 for an early metal's d and 0.7 for a metal's p."}, "notes": ["Our DFT code projects the states on free atoms' orbitals, made orthogonal by Löwdin's method, and our own script averages over energy, so counts and shares are approximate.", "A shell's centre is the mean energy of the middle 80% of its filled states, over all its element's atoms, and its marks are the means around their 10% and 90% points. Its count includes its share of the bonds, so a formally empty shell has one too.", "In our tests against measurement (in arXiv:1505.05245 and arXiv:2007.11150), r²SCAN put the d states of Zn and Cd 1.6 to 3.2 eV too high.", "Energies are from the Fermi level, and states are counted down to −17 eV. A shell may have gaps between its marks, so its centre is a mean and needn't be a level. Weight in a distant band can pull a mark far out, and the centre too.", "Densities of states are of both spins, and are converged to about 5%, except beside narrow peaks and in dips. Those at the Fermi level are averaged over about 0.1 eV, so beside a steep edge they take in its tail.", "The rest of the states lies in shells that aren't named, such as most elements' outer s, or in no orbital, as between the atoms. Most metals' empty p shells aren't projected on, so their neighbours' counts and shares take in part of that weight.", "These states are calculated without spin–orbit coupling, which would split Sn 5p.", "The remaining notes are on the crystal's structure and ground state.", "r²SCAN can give a metal moments that are too large, or that the real one lacks, and can choose the wrong order."], "structure": {"cell": {"a": 9.246, "b": 5.743, "c": 4.926}, "sites": [["Ti", "4g", 0, 0.237, 0], ["Ti", "4k", 0.25, 0.2375, 0.3259], ["Zn", "2c", 0, 0, 0.5], ["Zn", "2e", 0.25, 0, 0.825], ["Zn", "2f", 0.25, 0.5, 0.845], ["Sn", "2d", 0, 0.5, 0.5]], "relaxed_in": "r²SCAN", "starting_structure": "a calculated one from the Alexandria database"}, "values": {"filled_shells": {"Ti 3d": {"electrons_per_atom": 3.1, "centre_eV": -1.64, "lower_mark_eV": -4.4, "upper_mark_eV": -0.5}, "Zn 3d": {"electrons_per_atom": 9.9, "centre_eV": -7.43, "lower_mark_eV": -7.7, "upper_mark_eV": -7.1}, "Sn 5s": {"electrons_per_atom": 1.4, "centre_eV": -8.49, "lower_mark_eV": -9.8, "upper_mark_eV": -4.5}, "Sn 5p": {"electrons_per_atom": 3.5, "centre_eV": -3.54, "lower_mark_eV": -6.6, "upper_mark_eV": -1.4}}, "states_at_the_fermi_level_per_eV_per_atom": 0.46, "mean_states_per_eV_per_atom_in_ranges_from_the_fermi_level": {"−1.5 to 0 eV": 0.68, "−0.3 to 0 eV": 0.44, "0 to 0.3 eV": 0.6, "0 to 1.5 eV": 0.88}, "shares_at_the_fermi_level_percent": {"Ti 3d": 80, "Sn 5p": 3, "Zn 3d": 1, "the rest": 16}, "states_at_the_fermi_level_per_eV_per_atom_of_its_element": {"Ti 3d": 0.74, "Zn 3d": 0.012, "Sn 5s": 0.005, "Sn 5p": 0.099}}, "ground_state": {"method": "r²SCAN", "program": "our DFT code", "energy_above_hull_meV_per_atom": 52, "magnetic_order": "antiferromagnetic"}, "notes_on_the_results": {"notes": ["Within 1.5 eV of the Fermi level the density of states, per eV and atom and averaged over about 0.1 eV, is highest (1.15) at the upper end of that range. Within 1.5 eV of the Fermi level it is lowest (0.35) at −0.30 eV."]}, "run_times": {"this_property": ["Our DFT code, r²SCAN single point with density of states (32 atoms, 100 k-points, 567-point k-mesh for the density of states, spin-polarised): 3.7 min on 16 vCPUs (Intel Xeon)."]}}